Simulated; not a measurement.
{"formula": "Li4ZrRuO6", "space_group": "C2", "property": "band gap", "method": {"name": "HSE06, without phonons or spin–orbit coupling", "program": "dft", "known_error": "In our one test on a magnet of a 4d or 5d metal HSE06's gap was about 2 eV wider than the measured one, and in 44 magnetic insulators of 3d metals it missed by 0.7 eV on average."}, "notes": ["Whether the gap is direct is judged in the zone of the magnetic cell, which is twice as large as the crystal's primitive cell and folds its bands.", "The remaining notes are on the crystal's structure and ground state.", "r²SCAN can choose the wrong magnetic order, or give one to a crystal that really has none."], "caution": "Some of these results are doubtful; see the notes after them.", "values": {"band_gap_eV": 1.78, "gap_type": "direct", "least_direct_gap_eV": 1.78}, "structure": {"cell": {"a": 5.201, "b": 9.023, "c": 5.179, "beta": 109.11}, "sites": [["Li", "2a", 0, 0, 0], ["Li", "2a", 0, 0.3145, 0], ["Li", "2a", 0, 0.6872, 0], ["Li", "2b", 0, 0.1666, 0.5], ["Zr", "2b", 0, 0.4977, 0.5], ["Ru", "2b", 0, 0.8347, 0.5], ["O", "4c", 0.2458, 0.8349, 0.2629], ["O", "4c", 0.2414, 0.9863, 0.7389], ["O", "4c", 0.2306, 0.6714, 0.7356]], "relaxed_in": "r²SCAN", "starting_structure": "a calculated one from the Open Quantum Materials Database"}, "ground_state": {"method": "r²SCAN", "program": "dft", "energy_above_hull_meV_per_atom": 34, "band_gap_eV": 0.3, "magnetic_order": "antiferromagnetic"}, "notes_on_the_results": {"notes": ["HSE06 can hold up moments and open a false gap in a compound of a 4d or 5d metal that is really a metal, as many ruthenates and molybdates are.", "The remaining notes are on the crystal's structure and ground state.", "The ground state leaves out spin–orbit coupling, which is strong on Ru, and can change or remove the moments, and with them the order and any gap."]}, "run_times": {"this_property": ["HSE06 single point (24 atoms, 32 k-points, spin-polarised): 45 s on 16 vCPUs (Intel Xeon)."]}}